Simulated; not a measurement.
{"formula": "Rb3AcU2O9", "space_group": "P-3m1", "property": "effective masses", "method": {"name": "r²SCAN without spin–orbit coupling or phonons, as the bare bands' conductivity masses, averaged over each edge's carriers at 300 K", "program": "The DFT code and BoltzTraP2 26.3.1"}, "notes": ["A carrier's mass is the harmonic mean over directions.", "The distance to the next band is the least at one k-point, among the states within 0.1 eV of the edge.", "A density-of-states mass gives the effective density of states at 300 K, and can lie under the conductivity mass where a band isn't parabolic.", "Values are capped at 50 mₑ. A heavier mass is only rough, and the interpolation's noise can make it far too light.", "In reality an actinide's 5f bands are much changed by spin–orbit coupling and by correlation, which are left out, so the figures for any edge that is made of them are only a rough guide.", "The remaining notes are on the crystal's structure and ground state.", "Where empty 5f levels set the gap, that in r²SCAN can be far narrower than a hybrid functional's, and we haven't tested it against measurement.", "With spin–orbit coupling a gap in r²SCAN is usually too narrow, so it needn't be nearer the real one than the gap without."], "caution": "Some of these results are doubtful; see the notes after them.", "values": {"electron_mass_mₑ": "over 50", "electron_masses_by_direction_mₑ": {"in the ab plane": "over 50", "along c": "over 50"}, "electron_density_of_states_mass_mₑ": 25, "effective_density_of_conduction_states_at_300_K_per_cm3": 3.2e+21, "conduction_bottom_at": "A", "distance_to_the_next_conduction_band_eV": 0.0, "hole_mass_mₑ": 1.0, "hole_masses_by_direction_mₑ": {"in the ab plane": 1.0, "along c": 1.0}, "hole_density_of_states_mass_mₑ": 2.5, "effective_density_of_valence_states_at_300_K_per_cm3": 1e+20, "valence_top_at": "Γ", "distance_to_the_next_valence_band_eV": 0.0}, "structure": {"cell": {"a": 6.281, "c": 7.731}, "sites": [["Rb", "1a", 0, 0, 0], ["Rb", "2d", "1/3", "2/3", 0.3333], ["Ac", "1b", 0, 0, 0.5], ["U", "2d", "1/3", "2/3", 0.8435], ["O", "3e", 0.5, 0, 0], ["O", "6i", 0.1818, 0.8182, 0.6918]], "relaxed_in": "r²SCAN", "starting_structure": "a calculated one from the Alexandria database"}, "ground_state": {"method": "r²SCAN", "program": "dft", "energy_above_hull_meV_per_atom": 23, "magnetic_order": "none"}, "notes_on_the_results": {"notes": ["Electrons, whose edge lies at A: 100 mₑ in the ab plane and 120 along c, with a harmonic mean of 110. Their density-of-states mass, with all bands and valleys, is 25.4 mₑ. At the edge's own wavevector, the next band lies 0.06 eV higher. Among the states within 0.1 eV of the edge, that vertical distance falls to zero.", "Three bands meet at the valence top, to within 5 meV."], "on_the_method": {"known_error": "We have no test on bands as narrow as its electrons', whose masses depend strongly on the functional, and whose real carriers often hop as small polarons."}}, "run_times": {"this_property": ["r²SCAN single point with band energies (15 atoms, 36 k-points, bands at 31 k-points): 20 s on 4 vCPUs (Intel Xeon).", "r²SCAN single point with band energies, 5 runs (15 atoms, 36 k-points): from 15 s (bands at 78 k-points) to 41 s (bands at 320 k-points) on 16 vCPUs (Intel Xeon), summing to 2.3 min.", "BoltzTraP2, band interpolation and Boltzmann transport (15 atoms, 10 bands, 448 irreducible k-points): 25 s on 4 vCPUs (Intel Xeon).", "Together these used 40 vCPU-minutes."]}}